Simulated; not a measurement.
{"formula": "Pu2Br3F", "space_group": "C2/m", "property": "relaxed structure and formation energy", "method": {"name": "r²SCAN+U (U = 1 eV on Pu)", "program": "dft", "known_error": "On 18 oxides and halides of Np and Pu in our tests, each left out of the fit of its elements' energies, it missed measured formation enthalpies by 0.04 eV per atom on average, but, partly against estimated enthalpies, it put some halides 0.05 to 0.27 too low."}, "notes": ["The values with spin–orbit coupling rest on a further run, with no atom moved and the spins started along c. All the others leave it out.", "The hull is built from a list of measured and predicted phases of these elements, in the same method. Most of those were relaxed by a learned potential and then loosely by DFT, which in a few left the potential's cell as it was.", "The energies of the metals with a U, and of O₂, F₂ and Cl₂, each have a shift that is fitted to measured formation enthalpies.", "The density takes Pu's mass number as 244.", "A label such as Pu1 counts that element's sites, in the structure's order.", "The formation energy is relative to Pu's fitted energy, solid Br₂ and F₂'s fitted energy.", "Our list of phases has no other structure of this formula, so none was compared.", "The moments on plutonium are the spins alone, without the orbital moment, which opposes the spin and is usually as large or larger. The real moments on plutonium, and their order, may be quite different, or they may vanish. With five 5f electrons plutonium's real moment is about 1 μB at most, and with six it is zero, so a larger spin here doesn't mean a larger real moment.", "Plutonium has no stable isotope, so this crystal is radioactive.", "The formation energy isn't corrected for spin–orbit coupling.", "In our tests on NpO₂ and PuO₂, the gap in r²SCAN+U was 0.9 to 1.4 eV too narrow (against the measured gaps in McCleskey et al., J. Appl. Phys. 113, 013515, 2013).", "With spin–orbit coupling a gap in r²SCAN+U is usually too narrow, so it needn't be nearer the real one than the gap without.", "r²SCAN+U can choose the wrong magnetic order, or give one to a crystal that really has none."], "caution": "Some of these results are doubtful; see the notes after them.", "structure": {"cell": {"a": 14.956, "b": 4.388, "c": 11.82, "beta": 116.8}, "sites": [["Pu", "4i", 0.1437, 0, -0.0281], ["Pu", "4i", 0.2447, 0, 0.6791], ["Br", "4i", 0.0844, 0, 0.1886], ["Br", "4i", 0.366, 0, 0.2198], ["Br", "4i", 0.359, 0, 0.517], ["F", "4i", 0.3004, 0, 0.9197]], "relaxed_in": "r²SCAN+U (U = 1 eV on Pu)", "before_relaxation": {"source": "a calculated one from the Alexandria database", "space_group": "C2/m", "cell": {"a": 17.584, "b": 4.087, "c": 12.823, "beta": 125.74}, "sites": [["Pu", "4i", 0.1524, 0, 0.0306], ["Pu", "4i", 0.2815, 0, 0.6449], ["Br", "4i", 0.061, 0, 0.1806], ["Br", "4i", 0.3577, 0, 0.1515], ["Br", "4i", 0.3674, 0, 0.5001], ["F", "4i", 0.3036, 0, 0.8488]]}}, "values": {"formation_energy_eV_per_atom": -2.33, "energy_above_hull_meV_per_atom": 22, "band_gap_eV": 0.34, "gap_is_direct": false, "least_direct_gap_eV": 0.38, "density_g_per_cm3": 7.16, "volume_Å3_per_atom": 28.85, "magnetic_order": "ferromagnetic", "kind_of_order_is_decided_in_this_method": true, "net_moment_μB_per_formula_unit": 12.0, "band_gap_with_spin_orbit_eV": 0.0, "dimensions_of_bonding": 3, "is_polar": false, "nearest_neighbours_Å": {"Pu–F": 2.49, "Pu–Br": 3.06}, "neighbours": {"Pu1": "3 F (2 at 2.49 and 1 at 2.68 Å) and 5 Br (2 at 3.07, 2 at 3.11 and 1 at 3.29 Å) [distorted PuF₃Br₅ triangular dodecahedron]", "Pu2": "1 F at 2.58 Å and 7 Br at 3.06 to 3.28 Å", "Br1": "4 Pu (2 at 3.07 and 2 at 3.19 Å)", "Br2": "5 Pu (2 at 3.11, 2 at 3.28 and 1 at 3.29 Å)", "Br3": "3 Pu (2 at 3.06 and 1 at 3.09 Å)", "F": "4 Pu (2 at 2.49, 1 at 2.58 and 1 at 2.68 Å)"}, "shortest_distances_of_other_pairs_Å": {"Pu–Pu": 3.67}, "lowest_mixture_of_other_formulas": [{"formula": "PuBr2", "space_group": "P-3m1", "share_of_atoms": 0.688, "formation_energy_eV_per_atom": -1.874, "structure_is_from": "Alexandria"}, {"formula": "Pu2BrF4", "space_group": "R-3m", "share_of_atoms": 0.292, "formation_energy_eV_per_atom": -3.647, "structure_is_from": "Alexandria"}, {"formula": "Pu", "share_of_atoms": 0.021}], "energy_above_that_mixture_meV_per_atom": 22}, "notes_on_the_results": {"notes": ["DFT reaches this structure both by itself and after a learned potential has taken the relaxation's first steps. No distortion of lower symmetry was looked for, except any that an order of spins or orbitals brings, so the crystal may be unstable against one.", "The crystal's relaxation moved far from the starting structure.", "Through its 5 Br and 3 F, Pu1 shares faces with 5 Pu, edges with 3 Pu, and corners with 4 Pu. Through its 7 Br and 1 F, Pu2 shares faces with 5 Pu, edges with 2 Pu, and corners with 4 Pu.", "The lowest calculated mixture of competing phases rests on the fitted energy of Pu, with which that metal's compounds can be off by 1 eV for each of its atoms. Alloys and other metal-rich compounds of Pu are left out in r²SCAN+U, and one of them might lower the mixture.", "Occupations of the f shells' natural orbitals, out of 1 for each spin, with U = 1 eV on Pu: Pu1, majority 1.00, 0.99 × 2, 0.97, 0.96, 0.93, 0.03 and minority 0.02, 0.01 × 6; Pu2, majority 1.00, 0.99, 0.98 × 3, 0.96, 0.01 and minority 0.01 × 6, 0.00. These 5f orbitals are found without spin–orbit coupling, which would mix them, so the real states are combinations of them.", "The electrons with a U may settle in several states, and this is the lowest that a search found in this cell.", "The band gap is indirect, from the zone-boundary point k = (1, 0, 0) to Γ. Both edges of the gap belong to the majority spin. The least direct gap within one spin lies at Γ. Here k is in the reciprocal axes of the conventional cell.", "With spin–orbit coupling it has no gap, as the valence and conduction bands, of both spins together, touch."]}, "run_times": {"relaxation_and_ground_state": ["The learned potential PET-OMat, first guess at the structure, which DFT may not use (12 atoms): 14 s on 4 vCPUs (Intel Xeon).", "r²SCAN+U single point, 20 runs (12 atoms, spin-polarised): from 50 s (24 k-points, light settings) to 6.1 min (36 k-points, light settings) on 4 vCPUs (Intel Xeon), summing to 81 min.", "r²SCAN+U single point, 29 runs (spin-polarised): from 67 s (12 atoms, 80 k-points, light settings) to 13 min (24 atoms, 40 k-points, light settings) on 16 vCPUs, summing to 1.7 h.", "r²SCAN+U single point (48 atoms, 32 k-points, spin-polarised, light settings): 26 min on 32 vCPUs (Intel Xeon).", "r²SCAN+U search for the lowest filling of the orbitals, 3 runs (12 atoms, 12 k-points, spin-polarised, light settings): 1.8 to 2.9 min each on 4 vCPUs (Intel Xeon), summing to 7.1 min.", "r²SCAN+U relaxation, 8 runs (spin-polarised): from 3.1 min (12 atoms, 54 k-points, 5 steps) to 33 min (12 atoms, 120 k-points, 25 steps) on 16 vCPUs, summing to 69 min.", "r²SCAN+U single point with band energies, 3 runs (12 atoms, spin-polarised): from 57 s (36 k-points, bands at 18 k-points) to 71 s (120 k-points, bands at 10 k-points) on 16 vCPUs, summing to 3.1 min.", "r²SCAN+U+SOC single point with band energies (12 atoms, 36 k-points, bands at 18 k-points): 6.4 min on 16 vCPUs (Intel Xeon).", "Together these used 68 vCPU-hours."]}}